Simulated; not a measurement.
{"formula": "Pt2CuAl", "space_group": "P4/mmm", "property": "orbital make-up of the electronic states", "method": {"name": "r²SCAN, with Löwdin's projections of the states", "program": "our DFT code", "known_error": "In our tests on 61 crystals, our DFT code and VASP agreed within 0.05 eV on a centre and 1 point on a share nine times in ten, but another choice of orbitals often changes a share by 10 to 60% of itself, and typically moves a centre by 0.1 eV, or by 0.3 for an early metal's d and 0.7 for a metal's p."}, "notes": ["Our DFT code projects the states on free atoms' orbitals, made orthogonal by Löwdin's method, and our own script averages over energy, so counts and shares are approximate.", "A shell's centre is the mean energy of the middle 80% of its filled states, over all its element's atoms, and its marks are the means around their 10% and 90% points. Its count includes its share of the bonds, so a formally empty shell has one too.", "Energies are from the Fermi level, and states are counted down to −12 eV, or −17 for Al 3p. A shell may have gaps between its marks, so its centre is a mean and needn't be a level. Weight in a distant band can pull a mark far out, and the centre too.", "Densities of states are of both spins, and are converged to about 5%, except beside narrow peaks and in dips. Those at the Fermi level are averaged over about 0.1 eV, so beside a steep edge they take in its tail.", "The rest of the states lies in shells that aren't named, such as most elements' outer s, or in no orbital, as between the atoms. Most metals' empty p shells aren't projected on, so their neighbours' counts and shares take in part of that weight.", "These states are calculated without spin–orbit coupling, which would split Pt 5d.", "The remaining notes are on the crystal's structure and ground state.", "A real form can lie above another if it is made at high pressure or temperature. DFT can also misrank two forms, as r²SCAN puts rutile above anatase, and hcp Co above bcc."], "caution": "The crystal's structure or ground state is in some doubt; see the notes after the results.", "values": {"filled_shells": {"Pt 5d": {"electrons_per_atom": 9.1, "centre_eV": -3.77, "lower_mark_eV": -6.1, "upper_mark_eV": -1.4}, "Cu 3d": {"electrons_per_atom": 9.7, "centre_eV": -2.78, "lower_mark_eV": -4.8, "upper_mark_eV": -1.4}, "Al 3p": {"electrons_per_atom": 2.2, "centre_eV": -5.09, "lower_mark_eV": -8.1, "upper_mark_eV": -1.6}}, "states_at_the_fermi_level_per_eV_per_atom": 0.18, "mean_states_per_eV_per_atom_in_ranges_from_the_fermi_level": {"−1.5 to 0 eV": 0.61, "−0.3 to 0 eV": 0.19, "0 to 0.3 eV": 0.18, "0 to 1.5 eV": 0.26}, "shares_at_the_fermi_level_percent": {"Pt 5d": 43, "Al 3p": 20, "Cu 3d": 11, "the rest": 26}, "states_at_the_fermi_level_per_eV_per_atom_of_its_element": {"Pt 5d": 0.16, "Cu 3d": 0.076, "Al 3p": 0.14}}, "structure": {"cell": {"a": 3.966, "c": 3.497}, "sites": [["Pt", "2e", 0, 0.5, 0.5], ["Cu", "1a", 0, 0, 0], ["Al", "1c", 0.5, 0.5, 0]], "relaxed_in": "r²SCAN", "starting_structure": "a calculated one from the Materials Project"}, "ground_state": {"method": "r²SCAN", "program": "our DFT code", "energy_above_hull_meV_per_atom": 11, "magnetic_order": "none"}, "notes_on_the_results": {"notes": ["Within 1.5 eV of the Fermi level the density of states, per eV and atom and averaged over about 0.1 eV, is highest (1.20) at −0.95 eV. Within 1.5 eV of the Fermi level it is lowest (0.17) at +0.30 eV.", "The remaining notes are on the crystal's structure and ground state.", "The crystal lies 11 meV per atom above another structure of this formula, one from Alexandria in space group I4/mmm."]}, "run_times": {"this_property": ["Our DFT code, r²SCAN single point with density of states (4 atoms, 810 k-points, 5,491-point k-mesh for the density of states): 10 s on 4 vCPUs (AMD EPYC)."]}}